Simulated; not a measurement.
{"formula": "Ba2LaCu3O6", "space_group": "P4/mmm", "property": "band gap", "method": {"name": "HSE06, without phonons or spin–orbit coupling", "program": "dft", "known_error": "In our tests on nine magnetic oxides of copper, HSE06's gap was always wider than the measured one, by 1.4 eV on average."}, "notes": ["Whether the gap is direct is judged in the zone of the magnetic cell, which is twice as large as the crystal's primitive cell and folds its bands.", "The remaining notes are on the crystal's structure and ground state.", "Without a U, r²SCAN can turn an insulating oxide or halide with moments into a metal.", "r²SCAN can give a metal moments that are too large, or that the real one lacks, and can choose the wrong order."], "structure": {"cell": {"a": 3.908, "c": 11.96}, "sites": [["Ba", "2g", 0, 0, 0.3105], ["La", "1a", 0, 0, 0], ["Cu", "1d", 0.5, 0.5, 0.5], ["Cu", "2h", 0.5, 0.5, 0.1491], ["O", "2h", 0.5, 0.5, 0.3499], ["O", "4i", 0, 0.5, 0.1329]], "relaxed_in": "r²SCAN", "starting_structure": "a calculated one from the Materials Project"}, "values": {"band_gap_eV": 2.16, "gap_type": "indirect", "least_direct_gap_eV": 2.71, "sizes_of_the_largest_moments_within_atomic_spheres_μB": {"Cu": 0.68}}, "ground_state": {"method": "r²SCAN", "program": "dft", "energy_above_hull_meV_per_atom": 0, "band_gap_eV": 0.0, "magnetic_order": "antiferromagnetic"}, "notes_on_the_results": {"notes": ["The structure was relaxed as a metal's, since r²SCAN leaves it no gap."]}, "run_times": {"this_property": ["HSE06 single point with band energies, 2 runs (24 atoms, 75 k-points, bands at 5 k-points, spin-polarised): 2.0 min each on 32 vCPUs (AMD EPYC)."]}}